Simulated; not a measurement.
{"formula": "NaLaUS4", "space_group": "Imma", "property": "orbital make-up of the electronic states", "method": {"name": "r²SCAN+rVV10, with Löwdin's projections of the states", "program": "our DFT code", "known_error": "In our tests on 61 crystals, our DFT code and VASP agreed within 0.05 eV on a centre and 1 point on a share nine times in ten, but another choice of orbitals often changes a share by 10 to 60% of itself, and typically moves a centre by 0.1 eV, or by 0.3 for an early metal's d and 0.7 for a metal's p."}, "notes": ["Our DFT code projects the states on free atoms' orbitals, made orthogonal by Löwdin's method, and our own script averages over energy, so counts and shares are approximate.", "A shell's centre is the mean energy of the middle 80% of its filled states, over all its element's atoms, and its marks are the means around their 10% and 90% points. Its count includes its share of the bonds, so a formally empty shell has one too.", "In reality the 5f states of U are much changed by spin–orbit coupling and by correlation, which are left out, so their figures are only a rough guide.", "The shares of the highest filled and the lowest empty state are means over any states that are degenerate with them. Those within 0.3 eV can differ, since a flatter band nearby can outweigh that state.", "The rest of the states lies in shells that aren't named, such as most elements' outer s, or in no orbital, as between the atoms. Most metals' empty p shells aren't projected on, so their neighbours' counts and shares take in part of that weight.", "The d shells of La and U are wide enough to take in part of the neighbours' states, so their weight in the filled states can be too high.", "The f shell of La is empty in the free atom, so its count is mixed in from other states, and its weight in the filled states depends much on the projection.", "The remaining notes are on the crystal's structure and ground state.", "A partly filled 5f shell has several states in r²SCAN, and a calculation can end in one that is up to 0.1 eV per atom above the lowest, with another gap and another ranking of the magnetic orders.", "The ground state's moments on uranium are the spins alone, without the orbital moments that spin–orbit coupling brings. The real moments on uranium, and their order, may be quite different, or they may vanish.", "r²SCAN puts the filled 5f levels of uranium too high and the empty ones too low, so the real gap may be much wider than r²SCAN's.", "r²SCAN+rVV10 can choose the wrong magnetic order, or give one to a crystal that really has none."], "caution": "The crystal's structure or ground state is in some doubt; see the notes after the results.", "structure": {"cell": {"a": 8.196, "b": 8.403, "c": 11.815}, "sites": [["Na", "4e", 0, 0.25, 0.6229], ["La", "4a", 0, 0, 0], ["U", "4c", 0.25, 0.25, 0.25], ["S", "8h", 0, 0.0339, 0.2441], ["S", "8i", 0.2365, 0.25, 0.0224]], "relaxed_in": "r²SCAN+rVV10", "starting_structure": "a calculated one from the Alexandria database"}, "values": {"filled_shells": {"La 5d": {"electrons_per_atom": 1.7, "centre_eV": null, "lower_mark_eV": null, "upper_mark_eV": -2.6}, "La 4f": {"electrons_per_atom": 0.2, "centre_eV": -2.55, "lower_mark_eV": -3.6, "upper_mark_eV": -2.1}, "U 6d": {"electrons_per_atom": 2.3, "centre_eV": null, "lower_mark_eV": null, "upper_mark_eV": -2.9}, "U 5f": {"electrons_per_atom": 2.8, "centre_eV": -1.41, "lower_mark_eV": -3.0, "upper_mark_eV": -0.4}, "S 3p": {"electrons_per_atom": 4.6, "centre_eV": -3.15, "lower_mark_eV": -4.2, "upper_mark_eV": -2.3}}, "shares_within_0.3_eV_of_the_valence_band_top_percent": {"U 5f": 73, "S 3p": 15, "La 5d": 6, "U 6d": 2, "La 4f": 1, "the rest": 3}, "shares_within_0.3_eV_of_the_conduction_band_bottom_percent": {"U 5f": 77, "S 3p": 9, "La 5d": 8, "U 6d": 3, "La 4f": 2, "the rest": 2}, "shares_of_the_highest_filled_state_percent": {"U 5f": 71, "S 3p": 23, "La 4f": 4, "the rest": 3}, "shares_of_the_lowest_empty_state_percent": {"U 5f": 77, "La 5d": 13, "S 3p": 6, "the rest": 3}, "other_spins_edge_below_the_valence_band_top_eV": 1.98, "other_spins_edge_above_the_conduction_band_bottom_eV": 0.87, "top_and_bottom_have_opposite_spins": false}, "ground_state": {"method": "r²SCAN+rVV10", "program": "our DFT code", "energy_above_hull_meV_per_atom": 127, "magnetic_order": "ferromagnetic", "kind_of_order_is_decided_in_this_method": false}, "notes_on_the_results": {"notes": ["Part of La 5d lies far down, among the s bands, which pull its lower mark down to −12.5 eV, and can pull its centre too, which comes out at −4.34 eV, so neither is given as a value.", "Part of U 6d lies far down, among the s bands, which pull its lower mark down to −12.9 eV, and can pull its centre too, which comes out at −5.10 eV, so neither is given as a value.", "Energies are from the valence-band top, and states are counted down to −12 eV, or −17 for La 5d, U 6d and S 3p. A shell may have gaps between its marks, so its centre is a mean and needn't be a level. Weight in a distant band can pull a mark far out, and the centre too.", "The remaining notes are on the crystal's structure and ground state.", "The magnetic order is undecided, since the lowest states are too close to rank with confidence.", "The gap depends on the order: in r²SCAN+rVV10 and on the same k-points, another state, with opposed spins and no net moment, has a gap of 0.28 eV."]}, "run_times": {"this_property": ["Our DFT code, r²SCAN+rVV10 single point with density of states (14 atoms, 6×6×6 k-mesh, 10×10×10 k-mesh for the density of states, spin-polarised): 2.6 min on 16 vCPUs (Intel Xeon)."]}}